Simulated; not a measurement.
{"formula": "RuRhSb6", "space_group": "C2/m", "property": "Mössbauer parameters", "of": {"nucleus": "99Ru"}, "method": {"name": "r²SCAN+rVV10", "program": "dft", "known_error": "In our tests its isomer shifts missed 11 measured ones by 0.06 mm/s on average, of a range of 1.9."}, "notes": ["The parameters are for atoms at rest. Velocities are for the γ ray of 89.4 keV. The coupling is eQVzz, for the excited level's tabulated quadrupole moment Q of +231 mb (Stone, IAEA, INDC(NDS)-0833, 2021).", "The isomer shift is against Ru metal, from the density at the nucleus by a straight line that is fitted to the measured shifts of 11 sites. Four of those are complex ions, which we calculated in salts of our own choice. We haven't compared this nucleus's calculated couplings with measured ones.", "Spin–orbit coupling is left out, which can move the gradients at and beside Sb. In our tests it moved some heavy elements' by next to nothing, and Bi's in Bi₂Se₃ by over half."], "values": {"sites": {"Ru": {"isomer_shift_mm_per_s": -0.46, "quadrupole_coupling_mm_per_s": 0.3, "Vzz_1e21_V_per_m2": 3.82, "asymmetry": 0.13, "Vzz_axis": "at 56° to its shortest bond (to Sb)"}}}, "structure": {"cell": {"a": 13.1, "b": 9.279, "c": 9.276, "beta": 134.88}, "sites": [["Ru", "4e", 0.25, 0.25, 0], ["Rh", "4f", 0.25, 0.25, 0.5], ["Sb", "4i", 0.157, 0, 0.5017], ["Sb", "4i", 0.161, 0, 0.8169], ["Sb", "8j", 0.0016, 0.3446, 0.6607], ["Sb", "8j", 0.1552, 0.1591, 0.1541]], "relaxed_in": "r²SCAN+rVV10", "starting_structure": "a calculated one from the Alexandria database"}, "ground_state": {"method": "r²SCAN+rVV10", "program": "dft", "energy_above_hull_meV_per_atom": 34, "magnetic_order": "none"}, "notes_on_the_results": {"notes": ["By Löwdin's projections, Ru's d orbitals hold 7.66 electrons, and dxy + dx²−y² − (dxz + dyz)/2 − dz² is −0.05, with z along the axis of Vzz. These counts move charge from anions to cations, so they compare only between sites with like neighbours, and to about 0.03 electron. A positive imbalance makes Vzz more positive, but uneven p orbitals, which aren't counted, often outweigh it."]}, "run_times": {"this_property": ["r²SCAN+rVV10 single point with electric field gradients, 2 runs (16 atoms): 20 s (6×6×6 k-mesh) and 30 s (500 k-points) on 16 vCPUs (AMD EPYC).", "r²SCAN+rVV10 single point (16 atoms, 6×6×6 k-mesh): 46 s on 16 vCPUs (Intel Xeon).", "Together these used 26 vCPU-minutes."]}}